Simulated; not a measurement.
{"formula": "IrPd3B2", "space_group": "Pm", "property": "plasma frequency and Fermi velocity", "method": {"name": "r²SCAN", "program": "The DFT code and BoltzTraP2 26.3.1", "known_error": "In our tests on 28 metals, its plasma frequencies missed the measured ones by 13% in the median and were mostly too high, most of all in the magnets Fe and FeSn, at 1.7 and 2.6 times the measured."}, "notes": ["BoltzTraP2 interpolated the bands from 728 irreducible k-points. The sums over the Fermi surface are at 300 K, without spin–orbit coupling. The plasma frequency is Drude's, unscreened. All electrons are taken to have one mean free path λ, which isn't calculated. Correlations that make electrons heavier are left out."], "values": {"plasma_frequency_eV": 4.81, "rms_fermi_velocity_1e5_m_per_s": 6.86, "resistivity_times_mean_free_path_1e-16_ohm_m2": 15.0, "lowest_plasma_frequency_eV": 3.59, "highest_plasma_frequency_eV": 5.54, "resistivity_times_mean_free_path_along_best_axis_1e-16_ohm_m2": 11.2, "resistivity_times_mean_free_path_along_worst_axis_1e-16_ohm_m2": 26.5}, "structure": {"cell": {"a": 4.827, "b": 3.211, "c": 4.903, "beta": 92.2}, "sites": [["Ir", "1a", 0, 0, 0], ["Pd", "1a", 0.2788, 0, 0.5066], ["Pd", "1b", 0.4954, 0.5, 0.9958], ["Pd", "1b", 0.7781, 0.5, 0.5017], ["B", "1a", 0.6474, 0, 0.7543], ["B", "1b", 0.1193, 0.5, 0.2301]], "relaxed_in": "r²SCAN", "starting_structure": "a calculated one from the Open Quantum Materials Database"}, "ground_state": {"method": "r²SCAN", "program": "dft", "energy_above_hull_meV_per_atom": 51, "magnetic_order": "none"}, "notes_on_the_results": {"notes": ["The plasma frequency is 5.54 eV at 13° from the normal to the bc plane, 5.08 at 13° from c and 3.59 along b, with a root mean square of 4.81. On their own k-mesh, these sums have 0.24 states per eV and atom at the Fermi level.", "The resistivity times λ is 11.2 × 10⁻¹⁶ Ω m² at 3° from the normal to the bc plane, 13.7 at 3° from c and 26.5 along b, with a harmonic mean of 15.0."]}, "run_times": {"this_property": ["r²SCAN single point with band energies (6 atoms, 576 k-points, bands at 267 k-points): 43 s on 4 vCPUs (Intel Xeon).", "r²SCAN single point with band energies, 2 runs (6 atoms, 576 k-points): 8 s (bands at 728 k-points) and 9 s (bands at 320 k-points) on 16 vCPUs (AMD EPYC).", "BoltzTraP2, band interpolation and Boltzmann transport, 2 runs (6 atoms, 3 bands): 7 s (267 irreducible k-points) and 7 s (728 irreducible k-points) on 4 vCPUs (AMD EPYC).", "Together these used 8.3 vCPU-minutes."]}}